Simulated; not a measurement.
{"formula": "CoAl2O4", "space_group": "Fd-3m", "property": "surface energy and band edges", "of": {"face": "(1 1 1)", "terminations": ["Al, with Co at 0.58 Å beneath it as cut", "Co, with 3 O at 0.65 Å beneath it as cut"]}, "method": {"name": "r²SCAN+U (U = 2.3 eV on Co) on a slab", "program": "dft"}, "notes": ["The cut breaks 10.5 Al–O (1.92 Å) and 7.0 Co–O (1.96 Å) bonds per nm², for the two new faces together.", "The slab's two sides differ, so its energy and stress are their means, and any pair of numbers is in the order of the terminations.", "With a U, the d or f electrons at a face may have several states, and no other was sought.", "The slab is bare and stoichiometric. A learned potential (PET-OMat) chose its cut.", "The remaining notes are on the crystal's structure and ground state.", "In our tests on oxides, the gap in r²SCAN with a U missed measured ones by 0.5 eV on average, and was about as often too wide as too narrow.", "r²SCAN+U can choose the wrong magnetic order, or give one to a crystal that really has none."], "caution": "Some of these results are doubtful; see the notes after them.", "values": {"mean_surface_energy_J_per_m2": null, "ionisation_energy_eV": null, "electron_affinity_eV": null}, "structure": {"origin_choice": 2, "cell": {"a": 8.107}, "sites": [["Co", "8a", 0.125, 0.125, 0.125], ["Al", "16d", 0.5, 0.5, 0.5], ["O", "32e", 0.2647, 0.2647, 0.2647]], "relaxed_in": "r²SCAN+U (U = 2.3 eV on Co)", "starting_structure": "a calculated one from the Materials Project", "slab": {"atoms": 70, "thickness_A": 23.4, "surface_cell": {"a": 5.73, "b": 5.73, "gamma": 120.0}}}, "ground_state": {"method": "r²SCAN+U", "program": "dft", "energy_above_hull_meV_per_atom": 0, "magnetic_order": "antiferromagnetic"}, "notes_on_the_results": {"notes": ["As cut, the slab has an electric field inside, from a polar cut or from charge that passes between its sides, and it wasn't relaxed. Another termination of this face needn't have one. Such a field tilts a slab's levels, and makes its energy depend on its thickness. So its figures are unreliable, and none is given as a value."], "on_the_method": {"known_error": "None applies, since it gives no value."}}, "run_times": {"this_property": ["The learned potential PET-OMat, first guess at the structure, which DFT may not use (14 atoms): 8 s on 4 vCPUs (Intel Xeon).", "The learned potential PET-OMat, screening and relaxations of candidate slabs, 5 runs: from 76 s (at most 96 atoms, 1 face) to 7.2 min (at most 200 atoms, 1 face) on 16 vCPUs, summing to 18 min.", "r²SCAN+U relaxation in a fixed cell, 8 runs (spin-polarised): from 18 s (14 atoms, 108 k-points, 5 steps) to 13 min (84 atoms, 6 k-points, cell with vacuum, 9 steps) on 16 vCPUs, summing to 25 min.", "r²SCAN+U single point, 6 runs (spin-polarised): from 20 s (14 atoms, 96 k-points) to 69 s (28 atoms, 72 k-points) on 4 vCPUs (AMD EPYC), summing to 3.5 min.", "r²SCAN+U single point, 17 runs (spin-polarised): from 32 s (84 atoms, 4 k-points, cell with vacuum) to 14 min (84 atoms, 70 k-points, cell with vacuum) on 16 vCPUs (AMD EPYC), summing to 63 min.", "r²SCAN+U single point, 2 runs (112 atoms, 60 k-points, spin-polarised, cell with vacuum): 14 to 16 min each on 32 vCPUs (AMD EPYC).", "r²SCAN+U single point with band energies, 2 runs (spin-polarised, cell with vacuum): 3.5 min (84 atoms, 12 k-points, bands at 29 k-points) and 8.3 min (140 atoms, 9 k-points, bands at 20 k-points) on 16 vCPUs (AMD EPYC).", "r²SCAN+U single point with band energies (14 atoms, 4×4×4 k-mesh, bands at 1 k-point, spin-polarised): 8 s on 4 vCPUs (AMD EPYC).", "HSE06 single point with band energies (14 atoms, 4×4×4 k-mesh, bands at 1 k-point, spin-polarised): 24 s on 16 vCPUs (AMD EPYC).", "HSE06 single point, unfinished (84 atoms, 4 k-points, spin-polarised, cell with vacuum): 13 h on 16 vCPUs (AMD EPYC).", "HSE06 single point (56 atoms, 6 k-points, spin-polarised, cell with vacuum): 3.0 h on 16 vCPUs (Intel Xeon).", "Together these used 295 vCPU-hours.", "These runs were for 7 cuts of its faces together."]}}